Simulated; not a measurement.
{"formula": "Hf3TaN2", "space_group": "Cmcm", "property": "relaxed structure and formation energy", "method": {"name": "r²SCAN", "program": "dft", "known_error": "On compounds other than oxides and halides in our tests, it missed measured formation enthalpies by 0.06 eV per atom and volumes by 1.6% on average. Its competing phases and elements may have used any of our builds. Put on one zero, their energies agreed within 0.13 meV per atom in nine of ten, but about one magnetic run in fifty ended in another state."}, "notes": ["A learned potential took the relaxation's first steps, and DFT finished it. No distortion of lower symmetry was looked for, except any that an order of spins or orbitals brings, so the crystal may be unstable against one.", "The values with spin–orbit coupling rest on a further run, with no atom moved. All the others leave it out.", "The hull is built from a list of measured and predicted phases of these elements, in the same method. Most of those were relaxed by a learned potential and then loosely by DFT, which in a few left the potential's cell as it was.", "In our tests the cohesive energies of 22 transition metals missed by 0.4 eV per atom on average, and a compound carries its elements' errors in proportion.", "The states at the Fermi level are averaged over about 0.1 eV.", "A label such as Hf1 counts that element's sites, in the structure's order.", "The formation energy is relative to hcp Hf, bcc Ta and N₂ molecules.", "Our list of phases has no other structure of this formula, so none was compared."], "structure": {"cell": {"a": 7.541, "b": 7.347, "c": 6.418}, "sites": [["Hf", "4c", 0, 0.2067, 0.25], ["Hf", "8e", 0.293, 0, 0], ["Ta", "4c", 0, 0.7975, 0.25], ["N", "4a", 0, 0, 0], ["N", "4c", 0, 0.5056, 0.25]], "relaxed_in": "r²SCAN", "before_relaxation": {"source": "a calculated one from the Alexandria database", "space_group": "Cmcm", "cell": {"a": 7.559, "b": 7.403, "c": 6.429}, "sites": [["Hf", "4c", 0, 0.2071, 0.25], ["Hf", "8e", 0.2937, 0, 0], ["Ta", "4c", 0, 0.7967, 0.25], ["N", "4a", 0, 0, 0], ["N", "4c", 0, 0.5048, 0.25]]}}, "values": {"formation_energy_eV_per_atom": -1.24, "energy_above_hull_meV_per_atom": 102, "cohesive_energy_eV_per_atom": 7.34, "band_gap_eV": 0.0, "states_at_fermi_level_per_eV_per_atom": 0.34, "unenhanced_sommerfeld_coefficient_mJ_per_K2_per_mol_of_atoms": 0.81, "density_g_per_cm3": 13.91, "volume_Å3_per_atom": 14.82, "magnetic_order": "none", "formation_energy_with_spin_orbit_eV_per_atom": -1.242, "band_gap_with_spin_orbit_eV": 0.0, "states_at_fermi_level_with_spin_orbit_per_eV_per_atom": 0.34, "dimensions_of_bonding": 3, "is_polar": false, "nearest_neighbours_Å": {"Ta–N": 2.14, "Hf–N": 2.2}, "neighbours": {"Hf1": "3 N (1 at 2.20 and 2 at 2.21 Å), 3 Ta (1 at 3.01 and 2 at 3.21 Å) and 8 Hf (4 at 3.11 and 4 at 3.12 Å)", "Hf2": "3 N (1 at 2.21 and 2 at 2.24 Å), 9 Hf (7 at 3.11 to 3.21 and 2 at 3.73 Å) and 4 Ta (2 at 3.11 and 2 at 3.13 Å)", "Ta": "3 N (1 at 2.14 and 2 at 2.19 Å) and 11 Hf at 3.01 to 3.21 Å", "N1": "2 Ta at 2.19 Å and 4 Hf at 2.21 Å [NTa₂Hf₄ octahedron, angles 86 to 94°]", "N2": "1 Ta at 2.14 Å and 5 Hf (1 at 2.20 and 4 at 2.24 Å) [NTaHf₅ octahedron]"}, "lowest_mixture_of_other_formulas": [{"formula": "Hf3N2", "space_group": "R-3m", "share_of_atoms": 0.833, "formation_energy_eV_per_atom": -1.608, "structure_is_from": "the Materials Project"}, {"formula": "Ta", "space_group": "P-42_1m", "share_of_atoms": 0.167, "formation_energy_eV_per_atom": -0.01, "lies_below_the_elements_reference": true, "structure_is_from": "the Materials Project"}], "energy_above_that_mixture_meV_per_atom": 102}, "notes_on_the_results": {"notes": ["Through its 3 N, Hf1 shares an edge with 1 Ta, and corners with 10 Hf (Hf–N–Hf 89 to 180°) and 3 Ta. Through its 3 N, Hf2 shares an edge with 1 Hf, and corners with 9 Hf (Hf–N–Hf 89 to 180°) and 4 Ta. Through its 3 N, Ta shares an edge with 1 Hf, and corners with 11 Hf and 2 Ta (Ta–N–Ta 180°).", "No lower state came from starting with parallel spins."]}, "run_times": {"relaxation_and_ground_state": ["The learned potential PET-MAD, first guess at the structure, which DFT may not use (12 atoms): 11 s on 4 vCPUs (Intel Xeon).", "r²SCAN single point, 5 runs (12 atoms): from 9 s (192 k-points, light settings) to 68 s (500 k-points) on 4 vCPUs (Intel Xeon), summing to 3.2 min.", "r²SCAN relaxation (12 atoms, 200 k-points, 5 steps): 20 s on 16 vCPUs (AMD EPYC).", "r²SCAN relaxation (12 atoms, 500 k-points, 5 steps): 39 s on 4 vCPUs (Intel Xeon 6975P-C).", "r²SCAN single point with band energies (12 atoms, 256 k-points, bands at 222 k-points): 16 s on 16 vCPUs (Intel Xeon).", "r²SCAN single point with density of states (12 atoms, 108 k-points, 864-point k-mesh for the density of states): 11 s on 16 vCPUs (AMD EPYC).", "r²SCAN+SOC single point with density of states (12 atoms, 108 k-points, 864-point k-mesh for the density of states): 34 s on 16 vCPUs (AMD EPYC).", "Together these used 38 vCPU-minutes."]}}